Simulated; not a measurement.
{"formula": "PtSnS4", "space_group": "P2/m", "property": "infrared spectrum", "method": {"name": "r²SCAN+rVV10, from the harmonic vibrations at Γ and the Born charges, with the response to a field in r²SCAN", "program": "dft", "known_error": "In our tests of r²SCAN on 200 measured infrared and Raman lines of 41 crystals, half of the frequencies were within 1.6% and nine in ten within 7%, soft ones worst, but no intensity was compared with a measurement."}, "notes": ["By symmetry, the optical modes are 4Ag + 2Bg, seen in Raman spectra alone; and 3Au + 6Bu, seen in infrared spectra alone.", "Only a few kinds of bond are examined in naming a mode's motion, so it may also stretch others.", "The lines are at their harmonic, transverse frequencies. Stability away from Γ wasn't calculated. Intensities are areas, averaged over directions and for a mole of the formula as it's written. A relative one has the largest as 100, and is null where symmetry forbids the line. Brackets give the direction of the field that is absorbed. Only the main shares of the kinetic energy are given.", "The values leave out spin–orbit coupling.", "The remaining notes are on the crystal's structure and ground state.", "The gap in r²SCAN+rVV10 is typically 20 to 30% too narrow, by our tests."], "caution": "Some of these results are doubtful; see the notes after them.", "values": {"infrared_active_lines": 9, "strongest_line_cm-1": 262, "its_intensity_km_per_mol": 373, "total_intensity_km_per_mol": 1354, "highest_polar_longitudinal_frequency_cm-1": 346, "lines": [{"frequency_cm-1": 105, "symmetry": "Bu (⊥ b)", "relative_intensity": 2, "raman_active": false, "kinetic_energy": "Sn 52%, Pt 32%, S 16%"}, {"frequency_cm-1": 110, "symmetry": "Au (∥ b)", "relative_intensity": 25, "raman_active": false, "kinetic_energy": "Sn 60%, Pt 29%"}, {"frequency_cm-1": 175, "symmetry": "Bu (⊥ b)", "relative_intensity": 64, "raman_active": false, "kinetic_energy": "Sn 60%, Pt 24%, S 17%"}, {"frequency_cm-1": 222, "symmetry": "Bg", "relative_intensity": null, "raman_active": true, "kinetic_energy": "S 100%", "motion": "stretches Sn–S"}, {"frequency_cm-1": 261, "symmetry": "Bu (⊥ b)", "relative_intensity": 91, "raman_active": false, "kinetic_energy": "S 72%, Pt 25%", "motion": "stretches Pt–S"}, {"frequency_cm-1": 262, "symmetry": "Au (∥ b)", "relative_intensity": 100, "raman_active": false, "kinetic_energy": "S 79%", "motion": "stretches Sn–S"}, {"frequency_cm-1": 265, "symmetry": "Ag", "relative_intensity": null, "raman_active": true, "kinetic_energy": "S 100%", "motion": "stretches Sn–S"}, {"frequency_cm-1": 286, "symmetry": "Bg", "relative_intensity": null, "raman_active": true, "kinetic_energy": "S 100%", "motion": "stretches Pt–S"}, {"frequency_cm-1": 296, "symmetry": "Au (∥ b)", "relative_intensity": 43, "raman_active": false, "kinetic_energy": "S 80%, Pt 20%", "motion": "stretches Pt–S"}, {"frequency_cm-1": 300, "symmetry": "Ag", "relative_intensity": null, "raman_active": true, "kinetic_energy": "S 100%", "motion": "stretches Pt–S"}, {"frequency_cm-1": 307, "symmetry": "Bu (⊥ b)", "relative_intensity": 12, "raman_active": false, "kinetic_energy": "S 79%", "motion": "stretches Sn–S and Pt–S"}, {"frequency_cm-1": 324, "symmetry": "Ag", "relative_intensity": null, "raman_active": true, "kinetic_energy": "S 100%", "motion": "stretches Sn–S"}, {"frequency_cm-1": 329, "symmetry": "Bu (⊥ b)", "relative_intensity": 12, "raman_active": false, "kinetic_energy": "S 75%, Pt 17%", "motion": "stretches Pt–S"}, {"frequency_cm-1": 340, "symmetry": "Bu (⊥ b)", "relative_intensity": 13, "raman_active": false, "kinetic_energy": "S 84%", "motion": "stretches Sn–S"}, {"frequency_cm-1": 342, "symmetry": "Ag", "relative_intensity": null, "raman_active": true, "kinetic_energy": "S 100%", "motion": "stretches Pt–S"}]}, "structure": {"cell": {"a": 6.223, "b": 3.61, "c": 5.586, "beta": 90.84}, "sites": [["Pt", "1a", 0, 0, 0], ["Sn", "1e", 0.5, 0.5, 0], ["S", "2m", 0.3162, 0, 0.2512], ["S", "2n", 0.1447, 0.5, 0.7693]], "relaxed_in": "r²SCAN+rVV10", "starting_structure": "a calculated one from the Open Quantum Materials Database"}, "ground_state": {"method": "r²SCAN+rVV10", "program": "dft", "energy_above_hull_meV_per_atom": 7, "magnetic_order": "none"}, "notes_on_the_results": {"notes": ["The second strongest line, at 261 cm⁻¹, is 91% as strong as the strongest, so a small error could make them change places.", "The Born charges, as means over directions and each element's atoms, are 0.95 for Pt, 4.03 for Sn and −1.24 for S. A line's dipole needn't follow from the mean Born charges, since their principal values run from −0.20 to 2.54 for Pt, from 1.41 to 5.90 for Sn and from −2.35 to 0.17 for S.", "The remaining notes are on the crystal's structure and ground state.", "The crystal's relaxation moved far from the starting structure."]}, "run_times": {"this_property": ["r²SCAN+rVV10 finite-difference Γ-point phonons with their ground state (6 atoms, 120 k-points): 28 s on 16 vCPUs (AMD EPYC).", "r²SCAN DFPT permittivity and Born charges with their ground state (6 atoms, 120 k-points, 550-point k-mesh for the density and further k-points of its own for the field's response): 44 s on 16 vCPUs (AMD EPYC).", "Together these used 19 vCPU-minutes."]}}